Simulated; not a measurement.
{"molecule": "ReH2", "what": "The cross section and rate for the ionisation of rhenium dihydride by electrons, with its polarisability, in the gas", "formula": "H2Re", "about": "Each species is calculated as one molecule in vacuum, in its lowest form found. Molecules are chosen to fill series, and some have never been made.", "series": ["The ions of MH2, in the gas", "The ions of ReX2, in the gas", "The ions of ReHₙ, in the gas"], "method": {"structure": "The lowest form found of the neutral, a sextet, from starts that the learned potential OrbMol-v2 proposed. It was relaxed in ωB97X-D3(BJ), in PySCF.", "cross_section": "The binary-encounter-Bethe (BEB) model of Kim and Rudd (Phys. Rev. A 50, 3954), a formula with no fitted constant, on the binding and kinetic energies of Hartree–Fock orbitals from PySCF 2.15.1. Those are in def2-TZVP. The level with the largest share (94%) of the orbital that ωB97X-D3(BJ)'s ion lacks is moved to ωB97M-V's vertical ionisation energy, as is any that lies above that, and the others keep Hartree–Fock's energies, which are often too deep. The rates depend strongly on those levels, so they're rougher than the peak. It's the total over all the ions that a collision gives, but leaves out excitation followed by autoionisation. Orbitals of like energies are listed together. Atoms beyond Ne have that basis uncontracted, and SBKJC core potentials, after Huo and Kim (Chem. Phys. Lett. 319, 576). Ionisation from those cores is left out.", "on_G₀W₀'s_levels": "The same sum, on ωB97X-D3(BJ)'s orbitals in that basis, with their binding energies from PySCF's G₀W₀ (density-fitted, by analytic continuation), and with no level moved. Each estimates a band of the photoelectron spectrum, without spin–orbit coupling, though beyond about 20 eV a real band often breaks up into satellites. Levels that DFT puts deeper than 40 eV only keep DFT's energies, and are marked so. A level's make-up is Löwdin's, in the free atoms' orbitals. Each spin has levels of its own, which only roughly stand for the ion's multiplets.", "dipole_and_polarisability": "ωB97M-V without its VV10 term, in PySCF, with all electrons in x2c-TZVPPall and diffuse functions. The polarisability is the electronic part alone, from the dipole in small static fields."}, "checks_against_measurements": ["On 1 measured peak cross section of a transition metal's compound, BEB on Hartree–Fock's levels is off by 0.30 Å² (2.0%), but that is too few to judge. BEB on G₀W₀'s levels is off by 9.7%.", "The rates, and the cross sections away from the peak, aren't checked.", "On 23 measured first photoelectron bands of transition metals' compounds (mostly closed shells), G₀W₀ is off by a mean of 0.25 eV (2.6%) and at most 0.7 eV, which passes the limit of 5% that was set beforehand. Their deeper levels aren't checked.", "On 16 measured polarisabilities (of hydrides, halides, three metallocenes and OsO4), ωB97M-V is off by a mean of 0.31 Å³ (3.6%), which passes the limit of 6% that was set beforehand, as do its trends. It had no case like this one, so this counts as unchecked."], "doubts": ["Some of these results are doubtful; see the notes after them."], "vertical_ionisation_energy_eV": {"ωB97M-V": 8.97, "PBE0-D3(BJ)": 8.82, "r²SCAN-D4": 8.75, "B2GP-PLYP-D3(BJ)": 8.86, "CCSD(T)": 8.91}, "Hartree–Fock_orbitals_[binding_eV,kinetic_eV,electrons]": [[9.1, 20.0, 1, "moved to the ionisation energy"], [10.6, 17.3, 1], [10.9, 27.9, 1], [12.4, 50.4, 1], [12.8, 44.9, 1], [12.8, 50.6, 2], [13.0, 16.9, 1], [14.4, 26.8, 1], [54.1, 54.6, 3], [61.9, 52.5, 3], [97.9, 40.2, 1], [103.4, 38.9, 1]], "BEB_cross_section_Å²": {"10 eV": 0.116, "12 eV": 0.521, "15 eV": 1.59, "20 eV": 3.3, "30 eV": 5.21, "50 eV": 6.34, "70 eV": 6.41, "100 eV": 6.07, "200 eV": 4.71, "500 eV": 2.73, "1000 eV": 1.65}, "its_peak": {"eV": 64, "Å²": 6.43}, "BEB_rate_coefficient_for_Maxwellian_electrons_m³_per_s": {"kT = 2 eV": {"value": 2.8e-16, "with_the_methods'_highest_and_lowest_ionisation_energies": [2.8e-16, 3.1e-16]}, "kT = 3 eV": {"value": 2.1e-15, "with_the_methods'_highest_and_lowest_ionisation_energies": [2.1e-15, 2.2e-15]}, "kT = 5 eV": {"value": 1.2e-14, "with_the_methods'_highest_and_lowest_ionisation_energies": [1.2e-14, 1.2e-14]}, "kT = 10 eV": {"value": 5.4e-14, "with_the_methods'_highest_and_lowest_ionisation_energies": [5.4e-14, 5.5e-14]}}, "on_G₀W₀'s_levels": {"G₀W₀_levels_[binding_eV,kinetic_eV,electrons,make-up]": [[8.8, 26.0, 1, "64% H 1s, 30% Re 5d"], [9.9, 19.5, 1, "82% H 1s"], [10.4, 30.4, 1, "50% Re 6s, 47% Re 5d"], [10.6, 49.2, 1, "100% Re 5d"], [11.1, 49.7, 2, "99% Re 5d"], [11.3, 38.0, 1, "69% Re 5d, 29% H 1s"], [12.2, 18.7, 1, "52% H 1s, 25% Re 6s"], [13.4, 23.7, 1, "42% H 1s, 37% Re 5d"], [50.9, 54.3, 3, "100% Re 5p", "DFT's"], [54.3, 53.3, 3, "100% Re 5p", "DFT's"], [89.5, 40.6, 1, "99% Re 5s", "DFT's"], [92.1, 40.1, 1, "99% Re 5s", "DFT's"]], "BEB_cross_section_Å²": {"10 eV": 0.127, "12 eV": 0.765, "15 eV": 2.16, "20 eV": 4.04, "30 eV": 6.07, "50 eV": 7.22, "70 eV": 7.27, "100 eV": 6.86, "200 eV": 5.27, "500 eV": 3.04, "1000 eV": 1.83}, "its_peak": {"eV": 62, "Å²": 7.3}, "BEB_rate_coefficient_for_Maxwellian_electrons_m³_per_s": {"kT = 2 eV": 3.8e-16, "kT = 3 eV": 2.7e-15, "kT = 5 eV": 1.5e-14, "kT = 10 eV": 6.5e-14}, "agreement": "Its first level, at 8.83 eV, is 1% below ωB97M-V's vertical ionisation energy without its spin–orbit shift. Its peak is 14% above that on Hartree–Fock's levels, and its rate at kT = 3 eV is 31% above theirs."}, "in_ωB97M-V": {"dipole_moment_D": 0.87, "mean_polarisability_Å³": 7.0}, "atoms_in_ωB97X-D3(BJ)_Å": "Re 0.000 0.000 0.000; H -0.765 0.635 1.451; H 0.813 -1.272 -0.902", "notes_on_the_results": {"doubts": ["The quartet of ReH2 lies too close to its sextet to be sure of its spin.", "In the reference determinant of B2GP-PLYP-D3(BJ), ReH2⁺ at the neutral's structure is a mixture of spins (⟨S²⟩ is 6.60, against 6.00 for a pure quintet), which makes B2GP-PLYP-D3(BJ) less sure."]}, "run_times": ["ωB97X-D3(BJ) relaxations of a neutral species, with its vibrations, and its single points in four functionals and with spin–orbit coupling, and its ions at that structure, its Hartree–Fock orbitals and its dipole in small fields, in PySCF (3 atoms): 281 s on 4 vCPUs (AMD EPYC).", "ωB97X-D3(BJ) single points of a neutral and its cation, with the neutral's Hartree–Fock orbitals and G0W0 levels, in PySCF (3 atoms): 10 s on 4 vCPUs (AMD EPYC)."]}